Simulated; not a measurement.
{"formula": "MgZn4Se5", "space_group": "P3m1", "property": "point defect", "of": {"defect": "Zn vacancy", "site": ["Zn", "1b", "1/3", "2/3", 0.7008]}, "method": {"name": "HSE06 supercell at one k-point, with the atoms held where r²SCAN left them after a search in PBEsol, and corrected for its size", "program": "VASP 6.6.1, with our DFT code for the band gap and the permittivities, and pydefect 0.10.1 for the correction", "known_error": "This sort of defect wasn't checked systematically, but donors' levels deeper than 0.1 eV were 0.3 eV from measured ones on average, and anion vacancies' 0.5 eV; it binds localised holes less deeply than our study in r²SCAN, by up to 2 eV in the widest gaps."}, "notes": ["At a charge of 0 or above, the vacancy's holes can bond the anions around it in many ways. So further starting structures brought those anions together, or moved one towards the empty site. The most promising new structures, if any, were also relaxed in r²SCAN, and count where it finds them clearly lower. A still lower one isn't ruled out.", "The remaining notes are on the crystal's structure and ground state.", "The gap in r²SCAN is typically 20 to 30% too narrow, by our tests."], "caution": "Some of these results are doubtful; see the notes after them.", "values": {"host_band_gap_eV": 2.51, "stable_charges": [2, 0, -1, -2], "further_charges_may_be_stable": true, "transition_levels": [{"charges": "+2/0", "above_valence_band_eV": 0.52, "below_conduction_band_eV": 1.99}, {"charges": "0/-1", "above_valence_band_eV": 0.6, "below_conduction_band_eV": 1.91}, {"charges": "-1/-2", "above_valence_band_eV": 0.9, "below_conduction_band_eV": 1.61}]}, "structure": {"cell": {"a": 4.038, "c": 33.209}, "sites": [["Mg", "1a", 0, 0, 0], ["Mg", "1a", 0, 0, 0.2048], ["Zn", "1a", 0, 0, 0.4056], ["Zn", "1a", 0, 0, 0.6024], ["Zn", "1a", 0, 0, 0.7991], ["Zn", "1b", "1/3", "2/3", 0.1023], ["Zn", "1b", "1/3", "2/3", 0.3072], ["Zn", "1b", "1/3", "2/3", 0.504], ["Zn", "1b", "1/3", "2/3", 0.7008], ["Zn", "1b", "1/3", "2/3", 0.8974], ["Se", "1a", 0, 0, 0.1271], ["Se", "1a", 0, 0, 0.3315], ["Se", "1a", 0, 0, 0.5283], ["Se", "1a", 0, 0, 0.7251], ["Se", "1a", 0, 0, 0.9222], ["Se", "1b", "1/3", "2/3", 0.0285], ["Se", "1b", "1/3", "2/3", 0.2334], ["Se", "1b", "1/3", "2/3", 0.4299], ["Se", "1b", "1/3", "2/3", 0.6267], ["Se", "1b", "1/3", "2/3", 0.8234]], "relaxed_in": "r²SCAN", "starting_structure": "a calculated one from the Alexandria database"}, "ground_state": {"method": "r²SCAN", "program": "our DFT code", "energy_above_hull_meV_per_atom": 14, "magnetic_order": "none"}, "notes_on_the_results": {"notes": ["Charges from +2 to −2 were calculated, in a supercell of 180 atoms whose images lie 12.1 Å apart. There, at one mean-value k-point, away from Γ, VASP relaxed 29 defect structures with PBEsol, and then, with r²SCAN, the best at each charge that the defect held. A relaxation stops, often at its first step in the second functional, once it is predicted to gain under 4 meV more in the first or 8 meV in the second, and that gain is counted. One that runs out of steps may have up to 50 meV left. The size correction (after Kumagai and Oba) uses a static permittivity taken as 8.8 to 8.9 by axis. In our DFT code's perturbation theory with r²SCAN a polar vibration is too near zero in frequency to fix the permittivity, and that vibration is taken as real and very soft. Of three sites it is on the one that is lowest at a charge of −2, by 0.05 and 0.15 eV in PBEsol. Its other charges were started only there, and on another site its levels may differ. Of the eight sites that Zn has, only three were calculated.", "VASP then ran HSE06 on five of the defect's structures and on the perfect cell, with the atoms held. Those are the states that were stable in r²SCAN or might become so, and the hybrid hasn't tested any other charge. The valence-band top is the perfect cell's highest level, moved by r²SCAN's step from its k-point to the true top, and the gap of 2.5 eV is HSE06's by our DFT code.", "As the Fermi level rises through the gap, the defect's charge goes from +2 to 0, then −1, then −2. (+2/0) lies 0.52 eV above the valence-band top and 1.99 eV below the conduction-band bottom. It takes more than one electron at once, and there the charge +1 lies at most 0.52 eV higher (which is what a free hole adds to the charge of 0), so the size of any negative U isn't known. (0/−1) lies 0.60 eV above the valence-band top and 1.91 eV below the conduction-band bottom. (−1/−2) lies 0.90 eV above the valence-band top and 1.61 eV below the conduction-band bottom.", "Counting from the valence-band top, the study from r²SCAN's energies, in the same gap, has (+2/−1) unsettled at 0.36 eV; (−1/−2) at 1.17 eV. That study's energy at a charge of −1 isn't plain r²SCAN's, whose self-interaction tends to spread a carrier. The trapped hole's energy is taken from its orbital, as calculated in the same structure without that carrier.", "At a charge of −2, its 4 nearest Se (at first 2.47 Å away) move about 0.1 Å inwards. At a charge of −1, with one unpaired electron and 55% of the atoms' spin on one Se, its 4 nearest Se (at first 2.47 Å away) move by up to 0.2 Å outwards and 0.1 Å inwards. At a charge of 0, its 4 nearest Se (at first 2.47 Å away) move by up to 0.6 Å inwards, and two Se have formed a bond of 2.43 Å. At a charge of +2, one Se atom nearby moves 3.0 Å, into the empty site, and then has 3 Se at 2.48 to 2.61 Å.", "With self-interaction taken out, the study in r²SCAN traps a hole 1.17 eV from the valence-band top, at a charge of −1. Methods can differ by half an eV or more on such a carrier, even on one structure.", "At a charge of +2 it has in effect become Se on Zn's site beside a vacancy of Se. No barrier to that change was calculated, so a plain vacancy may persist, with other levels. Only the nearest neighbours are listed, so longer bonds may be left out.", "HSE06 often makes so wide a gap too narrow, by a few tenths of an eV or, in the widest, by over 2 eV, so levels may lie further from one edge or both than is given, and one just inside the true gap may be missed."]}, "run_times": {"this_property": ["Our DFT code, r²SCAN single point (20 atoms, 36 k-points): 57 s on 4 vCPUs (AMD EPYC 7R43).", "Our DFT code, HSE06 single point (20 atoms, 36 k-points): 2.8 min on 16 vCPUs (AMD EPYC).", "Our DFT code, r²SCAN single point with band energies (20 atoms, 49 k-points, bands at 4 k-points): 25 s on 4 vCPUs (AMD EPYC).", "Our DFT code, r²SCAN DFPT Γ-point phonons, permittivity and Born charges with their ground state (20 atoms, 49 k-points, further k-points of its own for the field's response): 3.8 min on 16 vCPUs (AMD EPYC).", "pydefect, finite-size charge corrections, 39 runs: 2 to 6 s each on 4 vCPUs, summing to 2.3 min.", "Its runs, timed or not, include those on the perfect crystal, and the semilocal search for the defect's structures."]}}